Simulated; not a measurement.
{"material": "rutile TiO₂ with 1 Ca for Ti and 2 F for O in 16 formula units, in the lowest arrangement found, stress-free", "wanted": "its energy against competing phases", "series": ["rutile TiO₂ with 1 Ca for Ti in 16 formula units, made neutral, in the lowest arrangement found, stress-free: what makes it neutral changes", "rutile TiO₂ with 1 M for Ti and 2 F for O in 16 formula units, in the lowest arrangement found, stress-free: M changes", "rutile TiO₂ with n times 1 Ca for Ti and 2 F for O, in the lowest arrangement found, stress-free: the share changes"], "method": "Plane-wave PAW DFT in VASP 6.6.1 (a patched build, r10), at 0 K and without spin, in a neutral periodic cell, Ti₁₅CaO₃₀F₂. It has a cutoff of 600 eV, mostly the GW potentials, a correction for Pulay stress, and 8 k-points, moved a quarter of a step off Γ. The learned potential PET-MAD relaxed all 88 distinct arrangements of the added and missing atoms. It then searched for distortions from 222 shaken starts, and PBEsol relaxed its lowest 6 minima and went on from the lowest. The arrangements had two searches, of which the second and longer favoured symmetric ones, and replaced the first only if PBEsol put it 3 meV per formula unit lower. Each functional relaxed the atoms and the lattice itself, and went on downhill wherever a vibration at Γ was unstable, alone or with a strain, whose stiffness was taken from the learned potential. So only distortions with this cell's period were tried. Each other phase has its own search and relaxations, in a cell and on a k-mesh of its own. The α-PbO₂-type cell had no test of its vibrations in DFT. HSE06's energies are for the r²SCAN+rVV10 structures, as PBEsol's on a fine k-mesh plus the hybrid's change from it on a coarse one.", "definitions": "A formula unit is that of the undoped host, TiO₂, with its share of any added or missing atoms. Energies have no zero-point or thermal part, and no surfaces. A cell's framework is the bonds of the cations on Ti's sites, up to 1.3 times each one's mean length. The cell counts as its phase while it keeps most of the ideal framework's bonds, gains few others, and keeps roughly its shape, so it may be tilted, distorted, or rebuilt around a dopant. Coordinations are Hoppe's effective ones.", "known_errors": ["Against measurements, where the first method is judged by marks that were set beforehand.", "The enthalpy from undoped rutile to anatase, brookite and α-PbO₂-type TiO₂, in r²SCAN+rVV10, PBEsol, the LDA and HSE06: 3 changes are off by 169%, 287%, 240% and 305% of their mean size (mark 50%); the sign is right in 0, 0, 0 and 0 of 3 (mark 100%). That misses.", "Every method here puts undoped anatase, brookite and α-PbO₂-type TiO₂ below rutile, though all three are measured to lie above it.", "In four cases, finer k-meshes moved these energies by up to 1.5 meV per formula unit (6% of that difference), and HSE06's by up to 4 meV (1% of that one).", "A doped cell is one arrangement, and not an average over them. So the arrangement, and the cell's shape, can decide the sign of a change, and of a trend with the share.", "The learned potential slightly favours polar forms. Of the first 135 cells that were searched again from another seed, two ended lower, by 1 and 4 meV per formula unit. "], "the anatase phase's energy over the rutile one's, in meV per formula unit": {"r²SCAN+rVV10": -18.3, "PBEsol": -76.2, "LDA": -44.2, "HSE06": -114.7, "methods_agree_on_the_sign": "yes"}, "the α-PbO₂-type phase's energy over the rutile one's, in meV per formula unit": {"r²SCAN+rVV10": -35.0, "PBEsol": -26.4, "LDA": -37.1, "HSE06": -12.3, "methods_agree_on_the_sign": "yes"}, "changes": {"from": "rutile TiO₂, stress-free", "the anatase phase's energy over the rutile one's, in meV per formula unit": {"r²SCAN+rVV10": -14.0, "PBEsol": -13.4, "LDA": -9.6, "HSE06": -23.4, "methods_agree_on_the_sign": "yes"}, "the α-PbO₂-type phase's energy over the rutile one's, in meV per formula unit": {"r²SCAN+rVV10": -8.4, "PBEsol": -4.0, "LDA": -8.6, "HSE06": -6.1, "methods_agree_on_the_sign": "yes"}}, "each_phase_in_r²SCAN+rVV10": {"rutile": {"space_group": "P1", "a_b_c_A": [4.62, 4.615, 2.991], "volume_per_formula_unit_A3": 31.89, "mean_bond_A_and_coordination": {"Ti": [1.947, 5.7], "Ca": [2.184, 6.0]}, "framework's_bonds": {"ideal": 96, "lost": 0, "new": 0}, "largest_shift_from_an_ideal_site_A": 0.27, "HSE06_gap_eV": 3.49}, "anatase": {"space_group": "P-4m2", "a_b_c_A": [3.781, 3.781, 9.867], "volume_per_formula_unit_A3": 35.27, "mean_bond_A_and_coordination": {"Ti": [1.935, 5.8], "Ca": [2.29, 6.0]}, "framework's_bonds": {"ideal": 96, "lost": 2, "new": 0}, "largest_shift_from_an_ideal_site_A": 0.67, "HSE06_gap_eV": 3.74}, "α-PbO₂-type": {"space_group": "C2", "a_b_c_A": [4.565, 5.525, 4.943], "volume_per_formula_unit_A3": 31.16, "mean_bond_A_and_coordination": {"Ti": [1.938, 5.4], "Ca": [2.19, 5.8]}, "framework's_bonds": {"ideal": 96, "lost": 0, "new": 0}, "largest_shift_from_an_ideal_site_A": 0.31, "HSE06_gap_eV": 4.31}}, "run_times": ["a search with the learned potential PET-MAD, 3 runs (48 atoms): 304 to 475 s each on 16 vCPUs (AMD EPYC).", "a search with the learned potential PET-MAD, 3 runs (48 atoms): 413 to 581 s each on 32 vCPUs (AMD EPYC).", "PBEsol relaxation in VASP, 20 runs (48 atoms): 117 to 1,292 s each on 32 vCPUs (AMD EPYC, Intel Xeon).", "PBEsol forces on displaced atoms in VASP, 26 runs (48 atoms): 1,138 to 2,525 s each on 32 vCPUs (AMD EPYC, Intel Xeon).", "r²SCAN+rVV10 relaxation in VASP, 4 runs (48 atoms): 364 to 1,913 s each on 32 vCPUs (AMD EPYC, Intel Xeon).", "a relaxation in VASP, with no result as it passed its time limit: 7,204 s on 32 vCPUs (Intel Xeon).", "PBEsol permittivity and Born charges by perturbation theory in VASP, 3 runs (48 atoms): 1,572 to 3,946 s each on 32 vCPUs (AMD EPYC, Intel Xeon).", "r²SCAN+rVV10 forces on displaced atoms in VASP, 14 runs (48 atoms): 973 to 1,830 s each on 32 vCPUs (AMD EPYC, Intel Xeon).", "r²SCAN+rVV10 relaxation under constant forces in VASP, 7 runs (48 atoms): 1,886 to 3,280 s each on 32 vCPUs (AMD EPYC).", "r²SCAN+rVV10 levels on a fine mesh in VASP (48 atoms): 1,127 s on 32 vCPUs (Intel Xeon).", "PBEsol relaxation under constant forces in VASP, 5 runs (48 atoms): 912 to 1,380 s each on 32 vCPUs (AMD EPYC, Intel Xeon).", "PBEsol levels on a fine mesh in VASP, 4 runs (48 atoms): 488 to 1,043 s each on 32 vCPUs (AMD EPYC, Intel Xeon).", "LDA relaxation in VASP, 4 runs (48 atoms): 200 to 1,256 s each on 32 vCPUs (AMD EPYC, Intel Xeon).", "LDA forces on displaced atoms in VASP, 8 runs (48 atoms): 291 to 2,133 s each on 32 vCPUs (AMD EPYC).", "LDA permittivity and Born charges by perturbation theory in VASP (48 atoms): 2,332 s on 32 vCPUs (AMD EPYC).", "LDA relaxation under constant forces in VASP, 2 runs (48 atoms): 1,097 to 1,129 s each on 32 vCPUs (AMD EPYC, Intel Xeon).", "LDA levels on a fine mesh in VASP (48 atoms): 534 s on 32 vCPUs (Intel Xeon).", "HSE06 single point in VASP, 3 runs (48 atoms): 1,327 to 2,279 s each on 32 vCPUs (AMD EPYC, Intel Xeon).", "dielectric-dependent hybrid single point in VASP (48 atoms): 1,413 s on 32 vCPUs (AMD EPYC)."]}